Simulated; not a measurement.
{"formula": "MnGaSn2S5", "space_group": "Cmc2_1", "property": "altermagnetism and spin splitting", "method": {"name": "r²SCAN+rVV10", "program": "dft", "known_error": "Its classing of a given order agreed with a second analysis for all 137 antiferromagnets in our tests, so it is as sure as the calculated order and structure."}, "notes": ["The values leave out spin–orbit coupling.", "The remaining notes are on the crystal's structure and ground state.", "r²SCAN+rVV10 can give a metal moments that are too large, or that the real one lacks, and can choose the wrong order."], "caution": "The crystal's structure or ground state is in some doubt; see the notes after the results.", "structure": {"cell": {"a": 3.63, "b": 18.105, "c": 11.923}, "sites": [["Mn", "4a", 0, 0.2173, 0], ["Ga", "4a", 0, 0.4354, 0.4326], ["Sn", "4a", 0, 0.104, 0.2711], ["Sn", "4a", 0, 0.1324, 0.6335], ["S", "4a", 0, 0.0399, 0.0417], ["S", "4a", 0, 0.2836, 0.6326], ["S", "4a", 0, 0.3142, 0.3744], ["S", "4a", 0, 0.3535, 0.9789], ["S", "4a", 0, 0.4983, 0.2689]], "relaxed_in": "r²SCAN+rVV10", "starting_structure": "a calculated one from the Alexandria database"}, "values": {"is_altermagnet": false, "largest_spin_moment_within_a_sphere_μB": 3.72, "best_other_order_less_best_altermagnet_meV_per_magnetic_atom": -19}, "ground_state": {"method": "r²SCAN+rVV10", "program": "dft", "energy_above_hull_meV_per_atom": 59, "magnetic_order": "antiferromagnetic"}, "notes_on_the_results": {"notes": ["In the calculated order, spins are opposed in all of the Mn–Mn pairs at 3.63 Å. The real crystal's pattern can be another.", "It isn't an altermagnet, since a translation takes one spin's atoms to the other's, which makes the two spins' bands the same at every k-point. Of the orders that were searched, the best altermagnet lies 19 meV per Mn higher. That compares the best order of each sort on the structure and k-points of the search's rougher runs, and so leaves out what each gains by relaxing.", "The remaining notes are on the crystal's structure and ground state.", "The ground state's bands, in r²SCAN+rVV10, touch or overlap only slightly, and that functional can close a real gap."]}}